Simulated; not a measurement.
{"formula": "Y9Mg4Ru", "space_group": "P6_3/mmc", "property": "Mössbauer parameters", "of": {"nucleus": "99Ru"}, "method": {"name": "r²SCAN", "program": "dft", "known_error": "In our tests its isomer shifts missed 11 measured ones by 0.06 mm/s on average, of a range of 1.9."}, "notes": ["The parameters are for atoms at rest. Velocities are for the γ ray of 89.4 keV. The coupling is eQVzz, for the excited level's tabulated quadrupole moment Q of +231 mb (Stone, IAEA, INDC(NDS)-0833, 2021).", "The hyperfine field rests on the calculated magnetic order, leaves out its orbital and dipolar parts, which can be as large, and isn't given as a value. In our tests on two oxides, with parallel spins, it was 0.9 and 2.9 times the measured one.", "The isomer shift is against Ru metal, from the density at the nucleus by a straight line that is fitted to the measured shifts of 11 sites. Four of those are complex ions, which we calculated in salts of our own choice. We haven't compared this nucleus's calculated couplings with measured ones.", "The gradients are those of the magnetic state, whose order, uneven filling of the orbitals or slight distortion can give a site a gradient or an asymmetry that the structure's symmetry forbids."], "caution": "The crystal's structure or ground state is in some doubt; see the notes after the results.", "values": {"sites": {"Ru": {"isomer_shift_mm_per_s": 0.31, "quadrupole_coupling_mm_per_s": 0.82, "Vzz_1e21_V_per_m2": 10.6, "asymmetry": 0, "Vzz_axis": "along c", "contact_hyperfine_field_T": null}}}, "structure": {"cell": {"a": 9.694, "c": 9.823}, "sites": [["Y", "6h", 0.5419, 0.0838, 0.25], ["Y", "12k", 0.2101, 0.4202, 0.06], ["Mg", "2a", 0, 0, 0], ["Mg", "6h", 0.8929, 0.7858, 0.25], ["Ru", "2c", "1/3", "2/3", 0.25]], "relaxed_in": "r²SCAN", "starting_structure": "a guess, made by putting other elements into another crystal's structure, and relaxing or resizing it with learned potentials"}, "ground_state": {"method": "r²SCAN", "program": "dft", "energy_above_hull_meV_per_atom": 0, "magnetic_order": "ferromagnetic", "kind_of_order_is_decided_in_this_method": false}, "notes_on_the_results": {"notes": ["At Ru the calculation gives a contact hyperfine field of −0.5 T, counted as positive along the crystal's net spin moment.", "By Löwdin's projections, Ru's d orbitals hold 7.64 electrons, and dxy + dx²−y² − (dxz + dyz)/2 − dz² is −0.07, with z along the axis of Vzz. These counts move charge from anions to cations, so they compare only between sites with like neighbours, and to about 0.03 electron. A positive imbalance makes Vzz more positive, but uneven p orbitals, which aren't counted, often outweigh it.", "The remaining notes are on the crystal's structure and ground state.", "The magnetic order is undecided, since the lowest states are too close to rank with confidence. DFT often gives a metal weak moments that the real one lacks, so this one's may not be real."]}, "run_times": {"this_property": ["r²SCAN single point with electric field gradients, 2 runs (28 atoms, spin-polarised): 67 s (162 k-points) and 67 s (5×5×5 k-mesh) on 16 vCPUs.", "r²SCAN single point (28 atoms, 5×5×5 k-mesh, spin-polarised): 1.7 min on 16 vCPUs (Intel Xeon).", "Together these used 63 vCPU-minutes."]}}